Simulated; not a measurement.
{"formula": "Sc2MgZr3", "space_group": "Cmcm", "property": "orbital make-up of the electronic states", "method": {"name": "r²SCAN, with Löwdin's projections of the states", "program": "our DFT code", "known_error": "In our tests on 61 crystals, our DFT code and VASP agreed within 0.05 eV on a centre and 1 point on a share nine times in ten, but another choice of orbitals often changes a share by 10 to 60% of itself, and typically moves a centre by 0.1 eV, or by 0.3 for an early metal's d and 0.7 for a metal's p."}, "notes": ["Our DFT code projects the states on free atoms' orbitals, made orthogonal by Löwdin's method, and our own script averages over energy, so counts and shares are approximate.", "A shell's centre is the mean energy of the middle 80% of its filled states, over all its element's atoms, and its marks are the means around their 10% and 90% points. Its count includes its share of the bonds, so a formally empty shell has one too.", "Energies are from the Fermi level, and states are counted down to −17 eV. A shell may have gaps between its marks, so its centre is a mean and needn't be a level. Weight in a distant band can pull a mark far out, and the centre too.", "Densities of states are of both spins, and are converged to about 5%, except beside narrow peaks and in dips. Those at the Fermi level are averaged over about 0.1 eV, so beside a steep edge they take in its tail.", "The rest of the states lies in shells that aren't named, such as most elements' outer s, or in no orbital, as between the atoms. Most metals' empty p shells aren't projected on, so their neighbours' counts and shares take in part of that weight.", "The d shell of Sc is wide enough to take in part of the neighbours' states, so its weight in the filled states and at the Fermi level can be too high.", "The remaining notes are on the crystal's structure and ground state.", "r²SCAN can give a metal moments that are too large, or that the real one lacks, and can choose the wrong order."], "values": {"filled_shells": {"Sc 3d": {"electrons_per_atom": 1.8, "centre_eV": -1.05, "lower_mark_eV": -2.5, "upper_mark_eV": -0.2}, "Zr 4d": {"electrons_per_atom": 3.2, "centre_eV": -1.25, "lower_mark_eV": -2.5, "upper_mark_eV": -0.3}}, "states_at_the_fermi_level_per_eV_per_atom": 0.95, "mean_states_per_eV_per_atom_in_ranges_from_the_fermi_level": {"−1.5 to 0 eV": 1.17, "−0.3 to 0 eV": 1.04, "0 to 0.3 eV": 1.03, "0 to 1.5 eV": 1.25}, "shares_at_the_fermi_level_percent": {"Zr 4d": 46, "Sc 3d": 35, "the rest": 19}, "states_at_the_fermi_level_per_eV_per_atom_of_its_element": {"Sc 3d": 1.0, "Zr 4d": 0.87}}, "structure": {"cell": {"a": 4.582, "b": 13.498, "c": 9.171}, "sites": [["Sc", "4a", 0, 0, 0], ["Sc", "4c", 0, 0.1673, 0.25], ["Mg", "4c", 0, 0.5004, 0.25], ["Zr", "4c", 0, 0.8295, 0.25], ["Zr", "8f", 0, 0.3274, 0.0053]], "relaxed_in": "r²SCAN", "starting_structure": "a calculated one from the Alexandria database"}, "ground_state": {"method": "r²SCAN", "program": "our DFT code", "energy_above_hull_meV_per_atom": 68, "magnetic_order": "ferromagnetic"}, "notes_on_the_results": {"notes": ["Within 1.5 eV of the Fermi level the density of states, per eV and atom and averaged over about 0.1 eV, is highest (1.42) at −1.20 eV. Within 1.5 eV of the Fermi level it is lowest (0.94) at +0.05 eV."]}, "run_times": {"this_property": ["Our DFT code, r²SCAN single point with density of states (12 atoms, 256 k-points, 1,575-point k-mesh for the density of states, spin-polarised): 1.8 min on 16 vCPUs (AMD EPYC)."]}}